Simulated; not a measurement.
{"formula": "CrMnRuSi", "space_group": "I-4m2", "property": "Mössbauer parameters", "of": {"nucleus": "99Ru"}, "method": {"name": "r²SCAN", "program": "dft", "known_error": "In our tests its isomer shifts missed 11 measured ones by 0.06 mm/s on average, of a range of 1.9."}, "notes": ["The parameters are for atoms at rest. Velocities are for the γ ray of 89.4 keV. The coupling is eQVzz, for the excited level's tabulated quadrupole moment Q of +231 mb (Stone, IAEA, INDC(NDS)-0833, 2021).", "The hyperfine field rests on the calculated magnetic order, leaves out its orbital and dipolar parts, which can be as large, and isn't given as a value. In our tests on two oxides, with parallel spins, it was 0.9 and 2.9 times the measured one.", "The isomer shift is against Ru metal, from the density at the nucleus by a straight line that is fitted to the measured shifts of 11 sites. Four of those are complex ions, which we calculated in salts of our own choice. We haven't compared this nucleus's calculated couplings with measured ones.", "The gradients are those of the magnetic state, whose order, uneven filling of the orbitals or slight distortion can give a site a gradient or an asymmetry that the structure's symmetry forbids.", "The remaining notes are on the crystal's structure and ground state.", "r²SCAN puts the magnetic metals Cr, Fe and Co too low in energy beside many of their compounds, so one that has been made can seem unstable, most of all where that element is among its competing phases.", "r²SCAN can give a metal moments that are too large, or that the real one lacks, and can choose the wrong order."], "values": {"sites": {"Ru": {"isomer_shift_mm_per_s": -0.22, "quadrupole_coupling_mm_per_s": -0.19, "Vzz_1e21_V_per_m2": -2.45, "asymmetry": 0.0, "Vzz_axis": "along c", "contact_hyperfine_field_T": null}}}, "structure": {"cell": {"a": 3.719, "c": 7.516}, "sites": [["Cr", "2a", 0, 0, 0], ["Mn", "2c", 0, 0.5, 0.25], ["Ru", "2d", 0, 0.5, 0.75], ["Si", "2b", 0, 0, 0.5]], "relaxed_in": "r²SCAN", "starting_structure": "a calculated one from the Open Quantum Materials Database"}, "ground_state": {"method": "r²SCAN", "program": "dft", "energy_above_hull_meV_per_atom": 101, "magnetic_order": "ferrimagnetic"}, "notes_on_the_results": {"notes": ["At Ru the calculation gives a contact hyperfine field of −11.1 T, counted as positive along the crystal's net spin moment.", "By Löwdin's projections, Ru's d orbitals hold 7.52 electrons, and dxy + dx²−y² − (dxz + dyz)/2 − dz² is +0.02, with z along the axis of Vzz. These counts move charge from anions to cations, so they compare only between sites with like neighbours, and to about 0.03 electron. A positive imbalance makes Vzz more positive, but uneven p orbitals, which aren't counted, often outweigh it.", "The remaining notes are on the crystal's structure and ground state.", "The crystal's relaxation began in space group F-43m with 4 atoms in the primitive cell, and didn't keep that symmetry."]}, "run_times": {"this_property": ["r²SCAN single point with electric field gradients, 2 runs (4 atoms, spin-polarised): 5.7 min (7,776 k-points) and 12 min (19,440 k-points) on 4 vCPUs (Intel Xeon).", "r²SCAN single point (4 atoms, 1,944 k-points, spin-polarised): 5.8 min on 4 vCPUs (Intel Xeon).", "Together these used 93 vCPU-minutes."]}}